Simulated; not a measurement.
{"material": "GaN with Y on 8.33% of the cation sites, as a (0001) film at -2% biaxial strain", "wanted": "its permittivity, stiffness and piezoelectric constants", "series": ["GaN with 4 X on cation sites, in a cell of 48 formula units, as a film at -2% strain: the element X changes", "Wurtzites with 4 Y on cation sites, in a cell of 48 formula units, as a film at -2% strain: the host changes", "GaN with 4 Y on cation sites, in a cell of 48 formula units, as a film: the strain changes", "GaN with n Y on cation sites, in a cell of 48 formula units, as a film at -2% strain: the number n changes"], "method": "Plane-wave PAW DFT in our DFT code, at 0 K, in a neutral periodic cell of 48 formula units, Ga44Y4N48, with a smooth cutoff centred at 570 eV (510 in HSE06). Structures were searched with the learned potential PET-MAD, and relaxed on the forces of r²SCAN+rVV10. The cations are in one fixed quasi-random arrangement. The film is a bulk cell with no surfaces, whose plane is held at this strain from the same composition's stress-free wurtzite phase (positive is tensile). Its height is free. Values in r²SCAN, PBEsol and LDA are each relaxed again in that functional, on its own lattice. Gaps are between the last filled and the first empty level on four k-points that include Γ, after a search for lower electronic states, and HSE06's are on the r²SCAN+rVV10 structures. Optical permittivities and Born charges are by perturbation theory, on k-points that our DFT code refines. The ions' harmonic response, the stiffness and the Berry phases are by finite differences on a shifted 2×2×2 k-mesh.", "definitions": "Permittivities are relative and at fixed strain, stiffnesses are at fixed field, and piezoelectric constants are the proper ones. All are those of one domain, with no part from moving walls, hopping defects or a change of phase. Axis 3 is c, from a cation to the anion that it bonds along c, and the tensors are averaged about it. d33f = e33/C33 and e31f = e31 − e33·C13/C33 are a clamped film's, kt² = e33²/(e33² + ε₀·ε33·C33), and the sound speed is the longitudinal one at open circuit. Stiffnesses are the slopes of the stress in the strained state, and C13 is that of σ3. The effective polar frequency is that at which one vibration with all the Born charges' strength would give the ions' part of the permittivity. The shifts are means along axis 3, for a field or a strain along it, and linearity is tested only there. Coordinations are Hoppe's effective ones.", "known_errors": ["Mean errors of r²SCAN+rVV10 against measurements at room temperature, with marks that were set beforehand: undoped wurtzites' stiffness, 5% on 15 values (mark 10%); undoped wurtzites' piezoelectric constants, 17% on 6 values (mark 20%); undoped wurtzites' static permittivity, 8% on 5 values (mark 15%); d33 in wurtzite alloys other than AlScN, 57% on 4 values (mark 30%), which misses; their gain in d33, 37% on 6 changes with doping (mark 50%); wurtzites' optical permittivity, 12% on 11 values (mark 10%) and 37% on 5 changes with doping (mark 50%), which misses.", "For GaN alone, the sizes were off by these amounts: static permittivity +0 to +1% (2 values); stiffness −2 to +5% (5 values); optical permittivity +1% (1 value).", "Most alloys' measured values are films' or resonators', and laboratories differ by up to about half, so that error may not all be the method's. Strained films, GaN's piezoelectric constants and hosts other than AlN, GaN and ZnO weren't checked against measurements.", "Against denser k-meshes, in three alloys, the semilocal permittivities, stiffnesses and e33 moved by 0.2% at most, and the shears' e by under 2%.", "In 8 polar cells VASP, along our DFT code's patterns of shifts, differed on average by 12.6% in the ions' part of ε33, 1.2% in e33 and 0.3% in C33.", "In 12 nitride alloys, the standard deviation between two or three quasi-random arrangements was 0 to 8% in e33, 1 to 12% in d33f and 0 to 5% in ε33."], "phases": {"wurtzite": {"static_permittivity_33": {"r²SCAN+rVV10": 11.12, "r²SCAN": 11.23, "PBEsol": 11.75, "LDA": 11.29}, "static_permittivity_11": {"r²SCAN+rVV10": 9.68, "r²SCAN": 9.72, "PBEsol": 10.24, "LDA": 9.9}, "optical_permittivity_33": {"r²SCAN+rVV10": 5.75, "r²SCAN": 5.74, "PBEsol": 6.25, "LDA": 6.08}, "optical_permittivity_11": {"r²SCAN+rVV10": 5.47, "r²SCAN": 5.45, "PBEsol": 5.94, "LDA": 5.78}, "e33_C_per_m2": {"r²SCAN+rVV10": 0.78, "r²SCAN": 0.72, "PBEsol": 0.74, "LDA": 0.81}, "e31_C_per_m2": {"r²SCAN+rVV10": -0.67, "r²SCAN": -0.64, "PBEsol": -0.65, "LDA": -0.69}, "e15_C_per_m2": {"r²SCAN+rVV10": -0.46, "r²SCAN": -0.43, "PBEsol": -0.43, "LDA": -0.46}, "d33f_pm_per_V": {"r²SCAN+rVV10": 2.11, "r²SCAN": 1.97, "PBEsol": 2.1, "LDA": 2.17}, "e31f_C_per_m2": {"r²SCAN+rVV10": -0.93, "r²SCAN": -0.87, "PBEsol": -0.89, "LDA": -0.96}, "thickness_coupling_kt2_percent": {"r²SCAN+rVV10": 1.7, "r²SCAN": 1.4, "PBEsol": 1.5, "LDA": 1.7}, "C33_GPa": {"r²SCAN+rVV10": 370, "r²SCAN": 366, "PBEsol": 350, "LDA": 374}, "C11_GPa": {"r²SCAN+rVV10": 347, "r²SCAN": 345, "PBEsol": 328, "LDA": 348}, "C12_GPa": {"r²SCAN+rVV10": 160, "r²SCAN": 156, "PBEsol": 152, "LDA": 163}, "C13_GPa": {"r²SCAN+rVV10": 121, "r²SCAN": 117, "PBEsol": 115, "LDA": 125}, "C44_GPa": {"r²SCAN+rVV10": 79, "r²SCAN": 80, "PBEsol": 75, "LDA": 78}, "sound_speed_along_c_km_per_s": {"r²SCAN+rVV10": 7.8, "r²SCAN": 7.77, "PBEsol": 7.6, "LDA": 7.76}, "gap_eV": {"r²SCAN+rVV10": 2.45, "r²SCAN": 2.45, "PBEsol": 1.98, "LDA": 2.2, "HSE06": 3.33}, "lattice_constants_A": {"r²SCAN+rVV10": [3.167, 5.28], "r²SCAN": [3.174, 5.289], "PBEsol": [3.171, 5.289], "LDA": [3.142, 5.243]}, "what_explains_them_in_r²SCAN+rVV10": {"c_over_a": 1.667, "mean_u": 0.3731, "least_and_most_buckling_of_a_column_A": [0.54, 0.73], "volume_per_cation_site_A3": 22.93, "density_g_per_cm3": 6.179, "by_element": {"Ga": {"coordination": 4.0, "bond_A": 1.934, "bader_charge_e": 1.66, "born_charge_11_33_e": [2.62, 2.78], "shift_against_N_pm_per_MV_per_cm": 0.22, "shift_against_N_pm_per_percent_of_strain": 0.62}, "Y": {"coordination": 4.0, "bond_A": 2.179, "bader_charge_e": 1.98, "born_charge_11_33_e": [3.27, 3.41], "shift_against_N_pm_per_MV_per_cm": 0.38, "shift_against_N_pm_per_percent_of_strain": 3.31}, "N": {"coordination": 3.9, "bond_A": 1.943, "bader_charge_e": -1.69, "born_charge_11_33_e": [-2.68, -2.83]}}, "mean_stress_in_the_plane_GPa": -8.2, "effective_polar_frequency_11_33_per_cm": [559, 523], "ions'_part_of_the_permittivity_33": {"linear": 5.37, "between fields of ±1 MV/cm": 5.37}, "with_the_ions_clamped": {"e33_C_per_m2": -0.95, "C33_GPa": 454}, "ions'_part_of_e33_C_per_m2": {"linear": 1.73, "between strains of ±0.5%": 1.73}}}}, "changes": {"from": "GaN with Y on 8.33% of the cation sites, as a (0001) film at 0% biaxial strain", "the wurtzite phase's static permittivity along c": {"r²SCAN+rVV10": -0.45, "r²SCAN": -0.44, "PBEsol": -0.51, "LDA": -0.49, "methods_agree_on_the_sign": "yes"}, "the wurtzite phase's e33, in C/m²": {"r²SCAN+rVV10": -0.35, "r²SCAN": -0.34, "PBEsol": -0.36, "LDA": -0.37, "methods_agree_on_the_sign": "yes"}, "the wurtzite phase's d33 with its plane clamped, in pm/V": {"r²SCAN+rVV10": -1.28, "r²SCAN": -1.26, "PBEsol": -1.41, "LDA": -1.35, "methods_agree_on_the_sign": "yes"}, "the wurtzite phase's thickness coupling kt², in %": {"r²SCAN+rVV10": -1.9, "r²SCAN": -1.8, "PBEsol": -1.9, "LDA": -2.1, "methods_agree_on_the_sign": "yes"}, "the wurtzite phase's C33, in GPa": {"r²SCAN+rVV10": 37, "r²SCAN": 37, "PBEsol": 37, "LDA": 40, "methods_agree_on_the_sign": "yes"}}, "r²SCAN+rVV10_structure_of_the_wurtzite_phase": {"cell_A": [[9.501, 0.0, 0.0], [0.0, 10.971, 0.0], [0.0, 0.0, 10.56]], "fractional_positions": {"Ga": "0.9986 0.0022 0.0000; 0.1647 0.2506 0.9986; 0.0016 0.1674 0.2502; 0.1590 0.4155 0.2464; 0.9948 0.9995 0.4996; 0.1602 0.2514 0.4994; 0.9996 0.1671 0.7490; 0.1633 0.4177 0.7541; 0.9978 0.5008 0.9996; 0.1640 0.7496 0.0004; 0.0019 0.6674 0.2495; 0.1610 0.9160 0.2452; 0.9937 0.4984 0.5008; 0.1592 0.7536 0.4991; 0.0011 0.6649 0.7496; 0.1615 0.9152 0.7566; 0.3320 0.0004 0.0010; 0.5004 0.2468 0.0063; 0.3292 0.1714 0.2464; 0.5058 0.4093 0.2469; 0.5065 0.2454 0.4933; 0.3302 0.1611 0.7537; 0.3302 0.5024 0.0102; 0.4966 0.7520 0.9944; 0.3290 0.6770 0.2473; 0.5006 0.9207 0.2433; 0.5050 0.7537 0.5069; 0.3279 0.6703 0.7529; 0.5013 0.9168 0.7559; 0.6686 0.0010 0.9990; 0.8335 0.2494 0.9993; 0.6702 0.1640 0.2495; 0.8365 0.4112 0.2505; 0.6747 0.9970 0.4983; 0.8336 0.2487 0.4990; 0.6685 0.1590 0.7471; 0.8388 0.4151 0.7509; 0.6695 0.4982 0.0027; 0.8375 0.7530 0.9959; 0.8386 0.9208 0.2486; 0.6766 0.4976 0.5045; 0.8362 0.7504 0.5064; 0.6712 0.6694 0.7504; 0.8362 0.9174 0.7504", "Y": "0.3353 0.0000 0.4979; 0.5012 0.4089 0.7562; 0.3309 0.5028 0.4846; 0.6656 0.6710 0.2525", "N": "0.0006 0.0051 0.1838; 0.1640 0.2518 0.1820; 0.9981 0.1639 0.4364; 0.1418 0.4086 0.4271; 0.0005 0.0015 0.6860; 0.1673 0.2506 0.6873; 0.9996 0.1673 0.9341; 0.1659 0.4179 0.9406; 0.9965 0.5019 0.1841; 0.1629 0.7503 0.1836; 0.9976 0.6635 0.4367; 0.1462 0.9121 0.4271; 0.0006 0.4990 0.6865; 0.1632 0.7526 0.6859; 0.0004 0.6656 0.9339; 0.1640 0.9164 0.9414; 0.3297 0.0032 0.1898; 0.5015 0.2433 0.1885; 0.3304 0.1876 0.4273; 0.5241 0.4083 0.4323; 0.3296 0.9943 0.7065; 0.4985 0.2244 0.6752; 0.3329 0.1682 0.9392; 0.4966 0.4166 0.9627; 0.3330 0.5022 0.2007; 0.4823 0.7611 0.1737; 0.3339 0.6947 0.4302; 0.5233 0.9093 0.4255; 0.3189 0.5080 0.6920; 0.4989 0.7505 0.6929; 0.3302 0.6666 0.9381; 0.5011 0.9197 0.9391; 0.6701 0.9999 0.1832; 0.8356 0.2469 0.1852; 0.6722 0.1612 0.4341; 0.8345 0.4133 0.4355; 0.6688 0.9940 0.6850; 0.8321 0.2489 0.6855; 0.6662 0.1677 0.9341; 0.8339 0.4151 0.9355; 0.6716 0.4848 0.1831; 0.8516 0.7607 0.1777; 0.6688 0.6650 0.4599; 0.8355 0.9130 0.4349; 0.6841 0.5062 0.6865; 0.8380 0.7525 0.6907; 0.6674 0.6668 0.9395; 0.8340 0.9192 0.9343"}}, "run_times": ["one phase's search with PET-MAD, and its r²SCAN+rVV10 relaxations in our DFT code (96 atoms): 141 s on 4 vCPUs (AMD EPYC).", "one phase's search with PET-MAD, and its r²SCAN+rVV10 relaxations in our DFT code (96 atoms): 112 s on 8 vCPUs (AMD EPYC).", "one phase's r²SCAN+rVV10 relaxations in our DFT code as a clamped film, with starts and steps from PET-MAD (96 atoms): 164 s on 8 vCPUs (Intel Xeon).", "r²SCAN+rVV10 relaxations and responses to fields and strains, for 1 phase, in our DFT code (96 atoms): 2,821 s on 16 vCPUs (AMD EPYC).", "the phases relaxed again in r²SCAN, in our DFT code, with steps from PET-MAD (96 atoms): 60 s on 8 vCPUs (AMD EPYC).", "r²SCAN relaxations and responses to fields and strains, for 1 phase, in our DFT code (96 atoms): 3,918 s on 16 vCPUs (Intel Xeon).", "the phases relaxed again in PBEsol, in our DFT code, with steps from PET-MAD (96 atoms): 85 s on 8 vCPUs (AMD EPYC).", "PBEsol relaxations and responses to fields and strains, for 1 phase, in our DFT code (96 atoms): 4,356 s on 16 vCPUs (AMD EPYC 9755).", "the phases relaxed again in LDA, in our DFT code, with steps from PET-MAD (96 atoms): 96 s on 8 vCPUs (Intel Xeon).", "LDA relaxations and responses to fields and strains, for 1 phase, in our DFT code (96 atoms): 3,973 s on 16 vCPUs (Intel Xeon).", "HSE06 single points in our DFT code, with a search for lower electronic states (96 atoms): 12 s on one H100."]}